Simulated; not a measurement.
{"formula": "ZrS2", "space_group": "P6_3mc", "property": "Seebeck coefficient against doping and temperature", "of": {"carriers": "electrons"}, "method": {"name": "Boltzmann equation at a constant relaxation time, on r²SCAN's bands with spin–orbit coupling and without rVV10", "program": "The DFT code and BoltzTraP2 26.3.1", "known_error": "In our only tests with gaps over 1 eV in r²SCAN, on three oxides and TiCoSb, whose gaps reach 2.2 eV, it fell short of all 14 measured coefficients, typically by a third. Our checks add no k-points between the lines that a note describes, so a value can occasionally be off by several times what they show, above all where many bands cross near an edge, as in a supercell."}, "notes": ["Each mass is that of one parabolic band with as many electrons and the same conductivity or Seebeck coefficient. Those are of the electrons alone, and count the undoped crystal's own among them.", "While one sign of carrier conducts, the coefficient depends on how the relaxation time changes with energy, and not on its length. The second set of values has scattering in proportion to the density of states, which in doped crystals missed measurements by more, nearly always falling short, and sometimes had the wrong sign.", "Doping only moves the Fermi level in the static crystal's bands, which is crude at 10²¹ per cm³. Phonon drag and polarons are left out, and whether the crystal can be so doped or so heated isn't calculated.", "The remaining notes are on the crystal's structure and ground state.", "The gap in r²SCAN+rVV10 is typically 20 to 30% too narrow, by our tests."], "caution": "Some of these results are doubtful; see the notes after them.", "structure": {"cell": {"a": 3.677, "c": 11.854}, "sites": [["Zr", "2b", "1/3", "2/3", 0], ["S", "2a", 0, 0, 0.1216], ["S", "2b", "1/3", "2/3", 0.3785]], "relaxed_in": "r²SCAN+rVV10", "starting_structure": "a calculated one from the Open Quantum Materials Database"}, "values": {"net_doping_per_cm3": [1e+18, 1e+19, 1e+20, 1e+21], "seebeck_coefficient_microvolt_per_K": {"300 K": [-674, -476, -281, -102], "600 K": [-747, -549, -351, -158], "900 K": [-744, -587, -389, -193]}, "seebeck_coefficient_with_scattering_by_density_of_states_microvolt_per_K": {"300 K": [-628, -430, -240, -92], "600 K": [-723, -524, -328, -144], "900 K": [-667, -566, -369, -176]}, "seebeck_coefficient_by_axis_microvolt_per_K": {"a": {"300 K": [-675, -477, -282, -103], "600 K": [-748, -549, -351, -158], "900 K": [-768, -587, -389, -193]}, "c": {"300 K": [-613, -415, -220, null], "600 K": [-690, -492, -295, null], "900 K": [347, null, null, null]}}, "conductivity_over_relaxation_time_1e18_per_ohm_m_s": {"300 K": [0.036, 0.36, 3.6, 34], "600 K": [0.034, 0.34, 3.4, 33], "900 K": [0.034, 0.32, 3.2, 31]}, "conductivity_over_relaxation_time_by_axis_1e18_per_ohm_m_s": {"a": {"300 K": [0.053, 0.53, 5.3, 51], "600 K": [0.05, 0.5, 5.0, 49], "900 K": [0.05, 0.48, 4.8, 47]}, "c": {"300 K": [0.0018, 0.018, 0.17, null], "600 K": [0.0011, 0.011, 0.1, null], "900 K": [0.0022, null, null, null]}}, "undoped_seebeck_coefficient_microvolt_per_K": {"600 K": -126, "900 K": -93}, "undoped_seebeck_coefficient_with_scattering_by_density_of_states_microvolt_per_K": {"600 K": 467, "900 K": 301}, "undoped_seebeck_coefficient_by_axis_microvolt_per_K": {"a": {"600 K": -765, "900 K": -468}, "c": {"600 K": 1160, "900 K": 808}}, "undoped_conductivity_over_relaxation_time_1e18_per_ohm_m_s": {"600 K": 9.5e-05, "900 K": 0.0099}, "undoped_conductivity_over_relaxation_time_by_axis_1e18_per_ohm_m_s": {"a": {"600 K": 9.5e-05, "900 K": 0.01}, "c": {"600 K": 9.5e-05, "900 K": 0.0087}}, "undoped_carriers_of_each_sign_per_cm3": {"600 K": 1500000000000000.0, "900 K": 1.6e+17}, "fermi_level_above_the_conduction_band_bottom_eV": {"300 K": [-0.14, -0.08, -0.01, 0.08], "600 K": [-0.33, -0.21, -0.09, 0.06], "900 K": [-0.53, -0.36, -0.18, 0.03]}, "conductivity_mass_in_electron_masses": {"300 K": [0.78, 0.78, 0.79, 0.82], "600 K": [0.83, 0.83, 0.83, 0.86], "900 K": [0.87, 0.87, 0.88, 0.9]}, "seebeck_mass_in_electron_masses": {"300 K": [4.0, 4.0, 4.0, 3.7], "600 K": [3.6, 3.6, 3.5, 3.3], "900 K": [3.2, 3.2, 3.2, 3.0]}, "highest_power_factor_over_relaxation_time_1e10_W_per_m_K2_s": {"300 K": 41, "600 K": 82, "900 K": 120}, "doping_at_that_power_factor_per_cm3": {"300 K": 5e+20, "600 K": 9e+20, "900 K": 1e+21}, "seebeck_coefficient_at_that_power_factor_microvolt_per_K": {"300 K": -156, "600 K": -167, "900 K": -193}, "gap_of_these_bands_eV": 1.29}, "ground_state": {"method": "r²SCAN+rVV10", "program": "dft", "energy_above_hull_meV_per_atom": 0, "magnetic_order": "none"}, "notes_on_the_results": {"notes": ["The undoped crystal's own electrons and holes change the coefficient by 10 μV/K or more up to 10¹⁸ per cm³ at 900 K, and the second set's often at heavier doping and lower temperature too. Those values hang on the gap, and on giving electrons and holes the same relaxation time. r²SCAN usually makes a gap too narrow. HSE06 gives these bands a gap of 1.77 eV.", "The bands have a gap of 1.29 eV, against a gap of 1.30 eV without spin–orbit coupling.", "Within 0.3 eV of their bottom, the conduction bands have minima at M (3 valleys) and at L (3 valleys, 0.03 eV higher). Valleys with a barrier of under 15 meV between them count as one. Where two bands cross, the interpolation can make the crossing look like a valley.", "The sums count the calculated bands' states within 1.2 eV of the band edges, with BoltzTraP2's limit on the Fermi function's argument (fd._FD_XMAX) set to 60. For the second set, our script finds the mean squared velocity at each energy in bins of 0.005 meV, on up to eight randomly shifted k-meshes.", "BoltzTraP2 interpolated the bands from 279 k-points that symmetry leaves distinct, and misses further points near the edges by about 1 meV. The crystal's lattice planes lie up to 11.9 Å apart, so each k-point near a band edge was put on a line of 16 across the zone, at right angles to those planes. As a check, the sums were repeated with lines of half as many, and with a Fourier series that is smoother from one line to the next, each time with other random shifts. That changes the given tables of Seebeck coefficients and conductivities by 5% or less, with a coefficient's size taken as at least 86 μV/K and at most 500. Any that it changes by over 5%, or doesn't give, is null, as is an axis's coefficient wherever its conductivity is. So is any mass or power factor that rests on one, or itself changes by over 10%, or whose best doping isn't settled.", "The undoped values hang on the gap, and the coefficient above all on the assumption that electrons and holes have the same relaxation time. At 600 and 900 K the two sets disagree even in its sign, so the bands alone don't settle it. At 600 K they hold only for a perfect crystal, since a real one's defects can outnumber so few carriers. At 300 K so few carriers cross the gap that they aren't given.", "The values without an axis are for grains of all orientations side by side. It can conduct under 5% as well along c as it does at best, so the coefficient there is of little use, and a few carriers of the other sign can set it.", "The highest power factor is sought among the dopings of 10¹⁷ to 10²¹ per cm³ that give the coefficient the carriers' own sign, and leave the Fermi level within 0.5 eV of the gap. At 900 K it is still rising at one of those limits."]}, "run_times": {"this_property": ["r²SCAN single point, 2 runs (6 atoms): 6 s (72 k-points) and 8 s (400 k-points) on 4 vCPUs (AMD EPYC).", "r²SCAN single point with band energies, 3 runs (6 atoms, 72 k-points): from 6 s (bands at 24 k-points) to 9 s (bands at 64 k-points) on 4 vCPUs (AMD EPYC), summing to 22 s.", "r²SCAN+SOC single point with band energies, 2 runs (6 atoms, 72 k-points): 9 s (bands at 42 k-points) and 13 s (bands at 120 k-points) on 16 vCPUs (AMD EPYC).", "r²SCAN+SOC single point with band energies (6 atoms, 72 k-points, bands at 10 k-points): 10 s on 4 vCPUs (AMD EPYC).", "r²SCAN+SOC single point with band energies (6 atoms, 72 k-points, bands at 153 k-points): 98 s on 4 vCPUs (Intel Xeon).", "BoltzTraP2, band interpolation and Boltzmann transport, 3 runs (6 atoms, 20 bands): from 27 s to 37 s (both of those: 279 irreducible k-points) on 4 vCPUs (AMD EPYC), summing to 96 s.", "BoltzTraP2, band interpolation and search for valleys (6 atoms, 20 bands, 132 irreducible k-points): 6 s on 4 vCPUs (AMD EPYC).", "Together these used 22 vCPU-minutes."]}}